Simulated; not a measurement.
{"formula": "In2VF4", "space_group": "Pbam", "property": "altermagnetism and spin splitting", "method": {"name": "r²SCAN+U (U = 1 eV on V)", "program": "dft", "known_error": "Its classing of a given order agreed with a second analysis for all 137 antiferromagnets in our tests, so it is as sure as the calculated order and structure."}, "notes": ["The remaining notes are on the crystal's structure and ground state.", "r²SCAN+U can choose the wrong magnetic order, or give one to a crystal that really has none."], "caution": "The crystal's structure or ground state is in some doubt; see the notes after the results.", "values": {"is_altermagnet": false, "largest_spin_moment_within_a_sphere_μB": 2.24, "best_other_order_less_best_altermagnet_meV_per_magnetic_atom": -4.5}, "structure": {"cell": {"a": 8.475, "b": 9.231, "c": 3.233}, "sites": [["In", "4g", 0.1415, 0.3449, 0], ["V", "2b", 0, 0, 0.5], ["F", "4g", 0.1333, 0.0802, 0], ["F", "4h", 0.1479, 0.8218, 0.5]], "relaxed_in": "r²SCAN+U (U = 1 eV on V)", "starting_structure": "a calculated one from the Alexandria database"}, "ground_state": {"method": "r²SCAN+U", "program": "dft", "energy_above_hull_meV_per_atom": 83, "magnetic_order": "antiferromagnetic"}, "notes_on_the_results": {"notes": ["In the calculated order, spins are opposed in all of the V–V pairs at 3.23 Å. The real crystal's pattern can be another.", "It isn't an altermagnet, since a translation takes one spin's atoms to the other's, which makes the two spins' bands the same at every k-point. Of the orders that were searched, the best altermagnet lies 4.5 meV per V higher. That compares the best order of each sort on the structure and k-points of the search's rougher runs, and so leaves out what each gains by relaxing.", "The remaining notes are on the crystal's structure and ground state.", "The crystal comes out as a metal with its U, which suits insulators: a U favours moments, and an order of charges or orbitals that would open a gap can be missed."]}}